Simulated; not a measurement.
{"formula": "Ni2GaGe3", "space_group": "C222_1", "property": "optical response and colour of a metal", "method": {"name": "r²SCAN", "program": "dft", "known_error": "In our tests on 21 metals, its reflectance near 633 nm missed the measured one by 4 percentage points in the median, but by 19 to 28 in copper, TiN and AuAl₂, and in an earlier test by 38 in VN."}, "notes": ["The spectrum is that of independent particles, without local fields or spin–orbit coupling. The free electrons' damping isn't calculated, but taken as 0.1 eV. The transitions between bands are smeared by 0.1 eV, and their lifetimes, which would smooth peaks and dips, are left out.", "A reflectance is a flat surface's at normal incidence, and the colour is that of its mirror reflection in daylight. They and ε are means over polarisations. The film is free-standing and has that mean ε, and the sunlight is AM1.5G. The sphere is far smaller than the wavelength, and a value for a range is a mean over photon energy.", "The lowest plasmon is taken as the first energy at which ε₁ rises through zero with an ε₂ under 2, or under 5 if that zero is sharp. The strongest peak of energy loss can lie far higher. Over 8 eV ε₁ often grazes zero, so the plasmon can be many eV wide, and another zero could have counted. Its energy hasn't been tested against measurement."], "values": {"unscreened_plasma_energy_of_free_electrons_eV": 4.43, "least_unscreened_plasma_energy_over_polarisations_eV": 3.08, "polarisation_of_plasmon_and_onset": "along c", "lowest_plasmon_eV": 17.42, "interband_onset_eV": null, "reflectance_percent": {"450 nm": 58, "550 nm": 55, "633 nm": 57, "650 nm": 58}, "permittivity_at_633_nm": {"ε1": 1.9, "ε2": 26}, "interband_ε2": {"0.5 eV": 58, "0.75 eV": 50, "1 eV": 42, "1.25 eV": 29, "1.5 eV": 26, "2 eV": 25, "3 eV": 19, "5 eV": 12}, "colour_CIELAB": {"L*": 79, "a*": 1, "b*": -2, "C*": 2}, "sunlight_absorbed_by_an_opaque_piece_percent": 40, "daylight_through_a_10_nm_film_percent": 17, "width_of_hyperbolic_range_eV": 0.0, "absorption_of_a_small_sphere_in_water_um2_per_um3": {"400 to 700 nm": 11, "700 to 1350 nm": 4.3}, "mean_interband_ε2_from_800_to_2500_nm": 40}, "structure": {"cell": {"a": 5.682, "b": 10.786, "c": 5.677}, "sites": [["Ni", "4b", 0, 0.1337, 0.25], ["Ni", "4b", 0, 0.365, 0.25], ["Ga", "4a", 0.2531, 0, 0], ["Ge", "4a", 0.7543, 0, 0], ["Ge", "8c", 0.1559, 0.2534, 0.5934]], "relaxed_in": "r²SCAN", "starting_structure": "a calculated one from the Materials Project"}, "ground_state": {"method": "r²SCAN", "program": "dft", "energy_above_hull_meV_per_atom": 52, "magnetic_order": "none"}, "notes_on_the_results": {"notes": ["The free electrons' plasma energy is 4.43 eV (4.9 along a, 3.1 along b and 5.0 along c). The plasmon is given for light polarised along c, where the crystal conducts best. That polarisation's ε₁ first rises through zero at 1.49 eV, but with an ε₂ of 24 that is too damped to count as a plasmon. The lowest zero that is sharp, or has little loss, is the plasmon at 17.42 eV.", "For light polarised along c, the ε₂ of the transitions between bands is already over 1 at 0.3 eV, the lowest energy that is looked at, so no onset is given. A clear window, in which it stays under 1 just above the plasmon, is looked for only where the plasmon lies under 5 eV.", "At 633 nm, by axis, ε is −0.08 + 26i along a, 6.7 + 26i along b and −1.1 + 26i along c. Depending on the polarisation, it reflects 58% along a, 55% along b and 59% along c, a contrast of 4 points.", "The absorption of a small sphere of it in water has no strong, clear peak between 0.5 and 5 eV, but rises to 41 μm² per μm³ by 5 eV. The sphere's plasmon needs ε₁ near −3.5 and a small ε₂.", "From 2.46 eV to 3.76 eV, ε₁ is negative for one polarisation and positive for another, and that is the widest of several such stretches. But to count as hyperbolic it has to be larger in size than ε₂ in both, and no such range is 0.05 eV wide. Within that stretch it comes nearest at 2.65 eV, where ε is −0.56 + 24i along a, 3.9 + 25i along b and −3.7 + 24i along c."]}, "run_times": {"this_property": ["r²SCAN single point with independent-particle optics (12 atoms, 320 k-points, 160-point k-mesh for the optics, 168 bands, k·p interpolation between the k-points): 2.4 min on 4 vCPUs (AMD EPYC)."]}}